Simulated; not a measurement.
{"formula": "TiAu", "space_group": "Pmma", "property": "Bader charges", "method": {"name": "r²SCAN, with Bader's analysis of the density", "program": "our DFT code", "known_error": "In our tests on over 100 crystals, our DFT code's and VASP's mean charges of an element differed by 0.01 e in the median, and by about 0.3 e at most, in perchlorates, where our DFT code's match a calculation with all the electrons."}, "notes": ["A Bader charge is not an oxidation state: in a salt it's usually smaller, and in an alloy it also counts how the atoms share the space.", "Our own script averages the atoms' charges, and gives any maximum of the density on a bond between two like atoms of a non-metal or metalloid to those atoms.", "Electrons between the atoms, as in an electride, count as an atom's unless the density has a maximum there.", "The values leave out spin–orbit coupling.", "The remaining notes are on the crystal's structure and ground state.", "r²SCAN can give a metal moments that are too large, or that the real one lacks, and can choose the wrong order."], "structure": {"cell": {"a": 4.604, "b": 2.975, "c": 4.924}, "sites": [["Ti", "2e", 0.25, 0, 0.1806], ["Au", "2f", 0.25, 0.5, 0.6762]], "relaxed_in": "r²SCAN", "starting_structure": "a calculated one from the Materials Project"}, "values": {"mean_charges_e": {"Ti": 1.32, "Au": -1.32}, "mean_basin_volumes_Å3": {"Ti": 11.0, "Au": 22.7}}, "ground_state": {"method": "r²SCAN", "program": "our DFT code", "energy_above_hull_meV_per_atom": 0, "magnetic_order": "antiferromagnetic"}, "run_times": {"this_property": ["Our DFT code, r²SCAN single point with Bader charges (8 atoms, 1,600 k-points, spin-polarised): 41 s on 16 vCPUs (AMD EPYC)."]}}